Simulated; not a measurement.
{"formula": "K2TlLaBr6", "space_group": "R3", "property": "Bader charges", "method": {"name": "r²SCAN+rVV10, with Bader's analysis of the density", "program": "our DFT code", "known_error": "In our tests on over 100 crystals, our DFT code's and VASP's mean charges of an element differed by 0.01 e in the median, and by about 0.3 e at most, in perchlorates, where our DFT code's match a calculation with all the electrons."}, "notes": ["A Bader charge is not an oxidation state: in a salt it's usually smaller, and in an alloy it also counts how the atoms share the space.", "Our own script averages the atoms' charges, and gives any maximum of the density on a bond between two like atoms of a non-metal or metalloid to those atoms.", "The values leave out spin–orbit coupling.", "The remaining notes are on the crystal's structure and ground state.", "Without spin–orbit coupling, the gap in r²SCAN+rVV10 of a halide of Tl or Pb is typically about 10% too narrow.", "With spin–orbit coupling a gap in r²SCAN+rVV10 is usually too narrow, so it needn't be nearer the real one than the gap without."], "structure": {"cell": {"a": 8.135, "c": 20.445}, "sites": [["K", "3a", 0, 0, 0], ["K", "3a", 0, 0, 0.4861], ["Tl", "3a", 0, 0, 0.2085], ["La", "3a", 0, 0, 0.6971], ["Br", "9b", 0.0028, 0.381, 0.4371], ["Br", "9b", 0.0532, 0.6682, 0.2722]], "relaxed_in": "r²SCAN+rVV10", "starting_structure": "a calculated one from the Alexandria database"}, "values": {"mean_charges_e": {"K": 0.85, "Tl": 0.7, "La": 2.02, "Br": -0.74}, "mean_basin_volumes_Å3": {"K": 22.2, "Tl": 33.0, "La": 22.0, "Br": 44.7}}, "ground_state": {"method": "r²SCAN+rVV10", "program": "our DFT code", "energy_above_hull_meV_per_atom": 76, "magnetic_order": "none"}, "notes_on_the_results": {"notes": ["The basins leave out 6% of the cell, where the density is under 0.001 electrons per bohr³."]}, "run_times": {"this_property": ["Our DFT code, r²SCAN+rVV10 single point with Bader charges (10 atoms, 5×5×5 k-mesh): 42 s on 4 vCPUs (Intel Xeon)."]}}